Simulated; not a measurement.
{"formula": "Zr8Fe2Rh", "space_group": "C2/m", "property": "Bader charges", "method": {"name": "r²SCAN, with Bader's analysis of the density", "program": "our DFT code", "known_error": "In our tests on over 100 crystals, our DFT code's and VASP's mean charges of an element differed by 0.01 e in the median, and by about 0.3 e at most, in perchlorates, where our DFT code's match a calculation with all the electrons."}, "notes": ["Sites are numbered by element in the order of the structure's list, and are given only where an element's atoms differ by 0.05 e or more.", "A Bader charge is not an oxidation state: in a salt it's usually smaller, and in an alloy it also counts how the atoms share the space.", "Our own script averages the atoms' charges, and gives any maximum of the density on a bond between two like atoms of a non-metal or metalloid to those atoms.", "Electrons between the atoms, as in an electride, count as an atom's unless the density has a maximum there.", "The remaining notes are on the crystal's structure and ground state.", "r²SCAN puts the magnetic metals Cr, Fe and Co too low in energy beside many of their compounds, so one that has been made can seem unstable, most of all where that element is among its competing phases.", "r²SCAN can give a metal moments that are too large, or that the real one lacks, and can choose the wrong order."], "structure": {"cell": {"a": 16.553, "b": 4.692, "c": 5.984, "beta": 110.15}, "sites": [["Zr", "4i", 0.0941, 0, 0.4836], ["Zr", "4i", 0.1778, 0, 0.0214], ["Zr", "4i", 0.2997, 0, 0.6549], ["Zr", "4i", 0.4696, 0, 0.2242], ["Fe", "4i", 0.3334, 0, 0.2546], ["Rh", "2a", 0, 0, 0]], "relaxed_in": "r²SCAN", "starting_structure": "a calculated one from the Alexandria database"}, "values": {"mean_charges_e": {"Zr": 0.81, "Fe": -2.04, "Rh": -2.4}, "charges_of_unlike_sites_e": {"Zr1": 0.81, "Zr2": 0.95, "Zr3": 0.64, "Zr4": 0.85}, "mean_basin_volumes_Å3": {"Zr": 18.1, "Fe": 22.2, "Rh": 28.8}}, "ground_state": {"method": "r²SCAN", "program": "our DFT code", "energy_above_hull_meV_per_atom": 113, "magnetic_order": "antiferromagnetic"}, "run_times": {"this_property": ["Our DFT code, r²SCAN single point with Bader charges (22 atoms, 240 k-points, spin-polarised): 3.4 min on 16 vCPUs (AMD EPYC)."]}}